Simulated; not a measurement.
{"formula": "LaGaO3", "space_group": "Pnma", "property": "the band gap in LAK, TASK, mTASK or HLE17, semilocal stand-ins for a hybrid", "method": {"name": "a meta-GGA made for gaps, starting from the crystal as relaxed in r²SCAN", "program": "VASP 6.6.1", "settings": {"functional": "LAK"}, "in_general": "Each meta-GGA is self-consistent on the ground state's structure and magnetic order, without spin–orbit coupling. In our tests against measured gaps, mean errors for s–p semiconductors and wide-gap insulators were: TASK +0.1 and −0.5 eV, mTASK +0.4 and +0.5, LAK −0.2 and −2.4, HLE17 −0.3 and −1.7, and r²SCAN −0.6 and −2.5. All were low for oxides with empty d shells, and TASK averaged −0.7 in oxides and fluorides. VASP gives the levels, and our own scripts find the band edges. Any check in GPAW calls Libxc through a wrapper of our own for LAK and HLE17, and makes some of its PAW files afresh."}, "structure": {"cell": {"a": 5.501, "b": 7.782, "c": 5.522}, "sites": [["La", "4c", 0.0203, 0.25, 0.4947], ["Ga", "4a", 0, 0, 0], ["O", "4c", -0.0086, 0.25, 0.9307], ["O", "8d", 0.2261, 0.5371, 0.7267]], "relaxed_in": "r²SCAN", "starting_structure": "a measured one from the Crystallography Open Database"}, "values": {"band_gap_in_LAK_in_eV": null, "excess_of_the_least_direct_gap_over_the_band_gap_in_LAK_in_eV": null}, "notes_on_the_results": {"notes": ["Band gap in LAK, by VASP, on the structure that r²SCAN gave: not settled, since its levels did not come out the same twice. On its self-consistent mesh alone it had a gap of 4.78 eV, which can't be trusted and isn't counted."]}, "run_times": {"this_calculation": ["VASP, LAK ground state and band-edge search, with its SCF unconverged (20 atoms, 36 k-points): 27 min on 16 vCPUs (AMD EPYC)."]}}